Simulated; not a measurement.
{"formula": "LaNiC2", "space_group": "Amm2", "property": "relaxed structure and ground state", "method": {"name": "BEEF-vdW", "program": "VASP 6.6.1", "in_general": "The crystal is relaxed with density functional theory in VASP, a plane-wave PAW code, using BEEF-vdW, a nonlocal van der Waals functional that was trained on molecules, solids and surfaces, with spin. DFT starts from a learned potential's guess (PET-MAD or PET-OMat) where that lies near the starting structure, and from the starting structure too where the guess goes far. A few collinear magnetic orders are tried wherever a moment survives, and the relaxation keeps the starting symmetry unless such an order lowers it. All this is at 0 K, for perfectly ordered crystals, without zero-point energy, spin–orbit coupling or a Hubbard U. VASP gives the energies, forces and stresses, and our own optimiser moves the atoms and the cell, with the stress corrected for the finite cutoff."}, "structure": {"cell": {"a": 3.995, "b": 4.585, "c": 6.201}, "sites": [["La", "2a", 0, 0, 0], ["Ni", "2b", 0.5, 0, 0.3864], ["C", "4e", 0.5, 0.1479, 0.6971]], "relaxed_in": "BEEF-vdW", "starting_structure": "a calculated one from the Materials Project", "before_relaxation": {"space_group": "Amm2", "cell": {"a": 3.997, "b": 4.539, "c": 6.119}, "sites": [["La", "2a", 0, 0, 0], ["Ni", "2b", 0.5, 0, 0.389], ["C", "4e", 0.5, 0.1496, 0.6991]]}}, "values": {"volume_Å3_per_atom": 14.2, "density_g_per_cm3": 6.48, "formation_energy_eV_per_atom": -0.254, "band_gap_eV": 0.0, "magnetic_order": "none"}, "notes_on_the_results": {"notes": ["Relaxed LaNiC₂: space group Amm2, 4 atoms in the primitive cell, 14.20 Å³ per atom, 6.48 g/cm³", "Neighbours: La has 8 C (4 at 2.82 and 4 at 2.84 Å), 6 Ni at 3.12 Å and 4 La at 3.86 Å. Ni has 4 C (2 at 2.00 and 2 at 2.04 Å) and 6 La at 3.12 Å. C has 1 C at 1.36 Å, 2 Ni at 2.00 and 2.04 Å and 4 La (2 at 2.82 and 2 at 2.84 Å). The shortest Ni–Ni distance is 3.86 Å.", "Formation energy: −0.254 eV per atom, from double hcp La (space group P6_3/mmc), ferromagnetic fcc Ni (space group Fm-3m) and graphite (space group P6_3/mmc).", "Magnetism: no moments. No lower state came from starting with parallel spins.", "Band gap (BEEF-vdW): none, so it is a metal. The density of states at the Fermi level, averaged over about 0.1 eV, is 0.57 per eV per atom."]}, "run_times": {"this_calculation": ["VASP, BEEF-vdW single point, 3 runs (4 atoms, light settings): from 43 s (105 k-points, spin-polarised) to 63 s (392 k-points, spin-polarised) on 16 vCPUs (AMD EPYC), summing to 2.8 min.", "The learned potential PET-OMat, finite-difference Hessian to precondition DFT's relaxation, 2 runs (4 atoms): 8 to 12 s each on 4 vCPUs (AMD EPYC).", "VASP, BEEF-vdW relaxation, 2 runs (4 atoms, 3 steps): 4.3 min (384 k-points) and 6.3 min (1,920 k-points) on 16 vCPUs (AMD EPYC).", "VASP, BEEF-vdW single point with band energies (4 atoms, 800 k-points, bands at 296 k-points): 1.9 min on 16 vCPUs (AMD EPYC).", "Together these used 4.1 vCPU-hours."]}}